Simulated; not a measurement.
{"title": "A matched pair for the selective deposition of Mo: Mo(CO)₆, with no inhibitor, on Rh(111) and on SiO₂", "precursor": "Mo(CO)₆ [hexacarbonylmolybdenum]", "co-reactant": "H₂ [hydrogen]", "series": ["Selective deposition: Mo(CO)₆ [hexacarbonylmolybdenum], with no inhibitor, on two surfaces. The first is each member in turn, and the second is amorphous SiO₂ with 4.1 OH per nm²", "Selective deposition: each precursor, with no inhibitor, on two surfaces. The first is bare Rh(111), and the second is amorphous SiO₂ with 4.1 OH per nm²"], "method": "Plane-wave PAW DFT, on periodic slabs. Learned potentials quenched any glass and proposed the poses and paths, and r²SCAN+rVV10 refined the lowest, so it gives the structures, bond lengths and charges. The other functionals' energies are single points on those structures, with hybrids only where the slab has a gap. A lower pose or path may exist, and only a few sorts of first reaction were searched.", "known_errors": "Such calculations failed our test of whether they predict a measured selectivity. A kinetic rule, which we fixed beforehand, turned their energies into a call of growth on one surface, on the other, or with no selectivity. It was right for 22 of 50 published cases (44%), where always saying “no selectivity” is right for 25. Of the 25 selective cases it got 6 and had 3 backwards, and it called 9 of the other 25 selective. Where all the functionals agreed it was right for 19 of 38. On 24 further cases it got 11, as does that same guess. This tests the slabs, the energies and that rule together, and says nothing of any one energy's accuracy. The simpler comparisons of rates that are given here weren't tested themselves, and neither they nor the methods' agreement should be read as a forecast of whether or where a film grows. Each surface is one small, ideal patch, which is taken to stay as it is. A rate is that of the most reactive site that was found, however scarce, so a face with few such sites can seem as reactive as one with many. Steps, grain boundaries, dirt, later reactions, the precursor's decomposition in the gas and the growth of nuclei are left out, so a ratio of first steps' rates isn't a film's selectivity. This method's transition states missed our check against measurements: r²SCAN+rVV10 put 18 of 19, mostly of small molecules on silicon and metals, lower against the gas than experiments do, and was off by 0.38 eV on average (76% of their mean size, or 3.7 decades in a rate at 250 °C), and rev-vdW-DF2 by 0.30 eV (59%). A second check judged r²SCAN+rVV10's mean errors by pass marks that we fixed beforehand. Its measurements are mostly of small molecules, and its desorptions mostly of weakly bound ones, near 200 K. The 55 free-energy barriers to desorption from metals were 22% off, mostly too high, which passes, but is no better than guessing one value for all (rev-vdW-DF2 was 30% off, mostly too low, and misses). Without Au and Ag r²SCAN+rVV10's error is 32%, which would miss. The 31 on bare oxides and graphite were 18% off, which passes (rev-vdW-DF2 was 29% off, and misses). The 20 prefactors of desorption were 1.5 decades off, mostly too high, which only just passes, but is no better than guessing one value for all. The 16 free-energy barriers to a first reaction on metals were 26% off, mostly too low, which misses (rev-vdW-DF2 was 26% off, mostly too low, and misses). The 14 free-energy barriers to a layer's decomposition on metals were 51% off, mostly too high, which misses, and is no better than guessing one value for all (rev-vdW-DF2 was 50% off, and misses). The worst was four times too high, in a perfect layer that left its fragments no free site, and 3 more layers gave no value. The 10 chances that a precursor reacts at a collision were 4.2 decades off, too high in 8, which misses, and is no better than guessing one value for all (rev-vdW-DF2 was 4.0 decades off, too high in 8, and misses). About half of those references are our estimates from the dose that saturates a face, whereas the calculation is for its best site. The 12 chances that H₂ or CH₄ reacts at a collision with a metal were 1.6 decades off, too high in 12, which passes (rev-vdW-DF2 was 1.0 decades off, too high in 10, and passes). The 43 full layers' densities were 27% off, which misses. On metals the outcome was right for 42 of 43 molecules that react on heating, and 18 of 27 that leave whole, which misses. Another 5 of its slowest cases hadn't ended. No rate was checked for a precursor of Mo, Ru or Hf, on a native oxide, or for any precursor on a layer. The SiO₂ slab isn't in its lowest form. The values here count from the slab as it was prepared, unless they say otherwise.", "definitions": "Energies are electronic ones, in eV, with no zero-point term. A binding energy, a top and a reaction energy count from the surface and the molecule apart, and are negative where they lie lower. A reaction's top is its highest saddle, or what stands in for one, and its products may lie higher still. Its barrier is that top above the whole molecule's bound state, as it's given. No barrier was searched between that state and the gas or a path's start, so the desorption barrier is taken as the binding's size. A reaction's values are those of the site where its path was followed, and its product may lie lower at another. A table of the fastest reaction's rates takes each method's own fastest at each temperature. A star marks what is bound to the surface, and ·H a molecule or ligand that has taken up a hydrogen.", "rates": {"about": "Rates are by transition-state theory, from each named method's energies on r²SCAN+rVV10's structures, with a value for each temperature. The spread is the range of the methods' logarithms. rev-vdW-DF2 and optB88-vdW are close kin, so their agreement shows little. Gases are ideal, with their translation, rigid rotation, symmetry number and spin. Calculated vibrations are r²SCAN+rVV10's harmonic ones, of the whole molecule and of the surface's light atoms that it engages. A small imaginary one counts as real, and any under 50 cm⁻¹ is raised to that. Every site is taken to cover 0.2 nm², to match the calculated one, to ignore its neighbours and to trap each molecule that strikes it while it's empty. Desorption follows from that by detailed balance. “At once” marks a constant over kT/h, about 10¹³ s⁻¹, where this theory fails and no spread is given. A reaction's rate is how fast an unreacted site is converted for good, if that were its only reaction. A product can fall back until its by-product leaves, or until a further step uses it up, which is assumed to take a second. Only the time that a site spends unreacted is counted, so a rate can exceed that step's. A reaction with no barrier, whose product lies below the bound molecule, is taken straight from the gas, with no wait as that molecule, so its rate is an upper limit. An H atom that splits off an arriving molecule on a metal is assumed not to return. The rate includes the wait for a molecule, so it can't exceed the collisions, and methods that all reach that limit may still differ on the barrier. Tunnelling, other conformers and a weakly bound molecule's free gliding are left out, so the spread isn't the whole error. These are single steps on an ideal face, and not rates of growth.", "celsius": [150, 250, 350], "pressures_Pa": {"precursor": 10, "co-reactant": 100}}, "surfaces": {"Rh(111)": {"is": "bare Rh(111)", "note": "In r²SCAN+rVV10 this slab is slightly lower with weak magnetic moments, which are probably an artefact of the functional.", "work_function_eV": {"r²SCAN+rVV10": 5.22}}, "SiO₂": {"is": "amorphous SiO₂ with 4.1 OH per nm²", "note": "This is one patch of 1.5 nm² of one glass, whose sites differ from each other and from other patches'. It has strained small rings, and hollows about 5 Å deep.", "slab's_band_edges_from_the_vacuum_eV": {"r²SCAN+rVV10": {"highest_filled": -8.15, "lowest_empty": -1.93}, "HSE06-D3(BJ)": {"highest_filled": -9.09, "lowest_empty": -1.75}}}}, "precursor_on_the_clean_surfaces": {"Rh(111)": {"cell": "0.99 nm², 64 atoms before the gas, 3×3 k-points and 540 eV", "doubts": ["Some of these results are doubtful; see the notes after them."], "whole_molecule": {"held_by": "3 bonds between its C and the face's Rh and 3 bonds between its Mo and the face's Rh", "shortest_distances_Å": {"its C to the face's Rh": 1.9, "its Mo to the face's Rh": 2.79}, "its_most_stretched_bond": "Mo–C, by 15%", "bader_charge_of_the_bound_molecule_e": -0.34, "binding_energy_eV": {"r²SCAN+rVV10": -3.62, "rev-vdW-DF2": -2.93, "optB88-vdW": -2.82, "spread": "0.80 eV (22%)"}, "vibrations": "calculated", "desorption": {"log10_prefactor_per_second_at_250_C": 17.8, "log10_rate_constant_per_second": {"r²SCAN+rVV10": [-24.6, -16.5, -11.0], "rev-vdW-DF2": [-16.4, -9.8, -5.4], "optB88-vdW": [-15.1, -8.8, -4.6], "spread": [9.5, 7.7, 6.4]}}}, "fastest_reaction_by_r²SCAN+rVV10_at_250_C": {"equation": "Mo(CO)₆ → Mo(CO)₅* + CO*", "doubts": ["Some of these results are doubtful; see the notes after them."], "sort": "scission of its Mo–CO bond", "bader_charge_of_the_gas's_atoms_at_its_end_e": -0.52, "reaction_energy_eV": {"r²SCAN+rVV10": -5.13, "rev-vdW-DF2": -4.35, "optB88-vdW": -4.18, "spread": "0.95 eV (19%)"}, "vibrations": "calculated", "notes_on_the_results": {"doubts": ["No barrier was found on the path to its product, so its rate is an upper limit.", "In its product's settled form a further bond (Mo–C) is 32% longer than in the gas, and so has all but parted.", "Its reaction energy is that of a lower form of the product, to which no way was calculated."]}}, "log10_rate_of_the_fastest_reaction_per_site_per_second": {"r²SCAN+rVV10": [4.2, 4.2, 4.1], "rev-vdW-DF2": [4.2, 4.2, 4.1], "optB88-vdW": [4.2, 4.2, 4.1], "spread": [0.0, 0.0, 0.0]}, "notes_on_the_results": {"doubts": ["The search for poses also met a reacted state (Mo(CO)₆ → MoC₄O₄* + CO* + CO*) at about -5.4 eV in r²SCAN+rVV10, below the bound molecule and every product on the surface that is given. No path to it is given, so the molecule may be held more firmly than these values and rates suggest."]}}, "SiO₂": {"cell": "1.45 nm², 101 atoms before the gas, 1×1 k-points and 540 eV", "whole_molecule": {"held_by": "2 hydrogen bonds between its O and the face's H", "shortest_distances_Å": {"its O to the face's H": 1.9}, "bader_charge_of_the_bound_molecule_e": 0.0, "binding_energy_eV": {"r²SCAN+rVV10": -0.76, "rev-vdW-DF2": -0.64, "optB88-vdW": -0.95, "HSE06-D3(BJ)": -0.89, "ωB97M-V": -0.78, "spread": "0.31 eV (41%)"}, "vibrations": "calculated", "desorption": {"log10_prefactor_per_second_at_250_C": 17.6, "log10_rate_constant_per_second": {"r²SCAN+rVV10": [9.9, 11.4, 12.3], "rev-vdW-DF2": [11.3, 12.5, "at once"], "optB88-vdW": [7.5, 9.5, 10.8], "HSE06-D3(BJ)": [8.3, 10.1, 11.3], "ωB97M-V": [9.6, 11.1, 12.2], "spread": [3.8, 3.0, null]}}}, "fastest_reaction_by_r²SCAN+rVV10_at_250_C": {"equation": "Mo(CO)₆ → Mo(CO)₅* + CO", "sort": "loss of its CO to the gas", "lengths_at_its_top_Å": {"Mo–C, parting": 3.02, "Mo–O, forming": 2.88}, "barrier_eV": {"r²SCAN+rVV10": 1.13, "rev-vdW-DF2": 1.16, "optB88-vdW": 1.09, "HSE06-D3(BJ)": 1.14, "ωB97M-V": 0.99, "spread": "0.17 eV (15%)"}, "top_eV": {"r²SCAN+rVV10": 0.37, "rev-vdW-DF2": 0.52, "optB88-vdW": 0.14, "HSE06-D3(BJ)": 0.25, "ωB97M-V": 0.22, "spread": "0.38 eV (103%)"}, "reaction_energy_with_the_by_product_in_the_gas_eV": {"r²SCAN+rVV10": 0.25, "rev-vdW-DF2": 0.41, "optB88-vdW": 0.06, "HSE06-D3(BJ)": 0.16, "ωB97M-V": 0.05, "spread": "0.36 eV (144%)"}, "desorption_barrier_of_the_by_product_eV": {"r²SCAN+rVV10": 0.11, "rev-vdW-DF2": 0.09, "optB88-vdW": 0.14, "HSE06-D3(BJ)": 0.12, "ωB97M-V": 0.11, "spread": "0.05 eV (45%)"}, "vibrations": "calculated", "log10_prefactor_per_second_at_250_C": 13.3}, "log10_rate_of_the_fastest_reaction_per_site_per_second": {"r²SCAN+rVV10": [-5.7, -4.7, -4.0], "rev-vdW-DF2": [-7.4, -6.1, -5.2], "optB88-vdW": [-2.9, -2.5, -2.1], "HSE06-D3(BJ)": [-4.2, -3.5, -3.0], "ωB97M-V": [-3.8, -3.2, -2.7], "spread": [4.5, 3.6, 3.1]}}}, "co_reactant_on_the_clean_surface": {"Rh(111)": {"cell": "0.99 nm², 64 atoms before the gas, 3×3 k-points and 510 eV", "doubts": ["Some of these results are doubtful; see the notes after them."], "whole_molecule": {"held_by": "2 bonds between its H and the face's Rh", "shortest_distances_Å": {"its H to the face's Rh": 1.63}, "its_most_stretched_bond": "H–H, by 31%", "bader_charge_of_the_bound_molecule_e": 0.01, "binding_energy_eV": {"r²SCAN+rVV10": -0.64, "rev-vdW-DF2": -0.45, "optB88-vdW": -0.37, "spread": "0.27 eV (42%)"}, "vibrations": "calculated", "desorption": {"log10_prefactor_per_second_at_250_C": 14.1, "log10_rate_constant_per_second": {"r²SCAN+rVV10": [7.0, 8.4, 9.3], "rev-vdW-DF2": [9.2, 10.2, 10.8], "optB88-vdW": [10.2, 11.0, 11.5], "spread": [3.2, 2.6, 2.2]}}}, "fastest_reaction_by_r²SCAN+rVV10_at_250_C": {"equation": "H₂ → H* + H*", "doubts": ["Some of these results are doubtful; see the notes after them."], "sort": "scission of its H–H bond", "bader_charge_of_the_gas's_atoms_at_its_end_e": -0.37, "reaction_energy_eV": {"r²SCAN+rVV10": -1.24, "rev-vdW-DF2": -1.01, "optB88-vdW": -0.87, "spread": "0.37 eV (30%)"}, "vibrations": "calculated", "notes_on_the_results": {"doubts": ["No barrier was found on the path to its product. By r²SCAN+rVV10 at 250 °C its H could return within a second, so its rate holds only if that H is carried off."]}}, "log10_rate_of_the_fastest_reaction_per_site_per_second": {"r²SCAN+rVV10": [6.3, 6.2, 6.2], "rev-vdW-DF2": [6.3, 6.2, 6.2], "optB88-vdW": [6.3, 6.2, 6.2], "spread": [0.0, 0.0, 0.0]}, "notes_on_the_results": {"doubts": ["The bound molecule has a bond far longer than in the gas (H–H, by 31%), so it's only loosely called whole."]}}}, "co_reactant_on_what_the_precursor_leaves_at_250_C": {"SiO₂": {"the_fragment": "It's the product of Mo(CO)₆ → Mo(CO)₅* + CO. The fragment is taken as given. By r²SCAN+rVV10 at 250 °C and 10 Pa it forms at 10^-4.7 s⁻¹ for each site. An atom that is called the face's may be the fragment's.", "cell": "1.45 nm², 112 atoms before the gas, 1×1 k-points and 540 eV", "doubts": ["Some of these results are doubtful; see the notes after them."], "whole_molecule": {"held_by": "no bond or hydrogen bond, going by distances", "shortest_distances_Å": {"its H to the face's Si": 3.43}, "bader_charge_of_the_bound_molecule_e": 0.0, "binding_energy_eV": {"r²SCAN+rVV10": -0.07, "rev-vdW-DF2": -0.12, "optB88-vdW": -0.1, "HSE06-D3(BJ)": -0.1, "ωB97M-V": -0.05, "spread": "0.07 eV"}, "vibrations": "calculated", "desorption": {"log10_prefactor_per_second_at_250_C": 11.3, "log10_rate_constant_per_second": {"r²SCAN+rVV10": [11.5, 11.5, 11.5], "rev-vdW-DF2": [10.9, 11.0, 11.0], "optB88-vdW": [11.2, 11.2, 11.2], "HSE06-D3(BJ)": [11.1, 11.2, 11.2], "ωB97M-V": [11.7, 11.7, 11.6], "spread": [0.8, 0.7, 0.6]}}}, "fastest_reaction_by_r²SCAN+rVV10_at_250_C": {"equation": "Mo(CO)₅* + H₂ → Mo(CO)₅(H₂), which leaves the face", "sort": "displacement of the whole fragment from the face", "lengths_at_its_top_Å": {"Mo–O, parting": 3.05, "Mo–H, forming": 2.65}, "barrier_eV": {"r²SCAN+rVV10": 0.42, "rev-vdW-DF2": 0.44, "optB88-vdW": 0.45, "HSE06-D3(BJ)": 0.39, "ωB97M-V": 0.41, "spread": "0.06 eV (14%)"}, "top_eV": {"r²SCAN+rVV10": 0.35, "rev-vdW-DF2": 0.31, "optB88-vdW": 0.36, "HSE06-D3(BJ)": 0.29, "ωB97M-V": 0.36, "spread": "0.07 eV (20%)"}, "reaction_energy_with_the_by_product_in_the_gas_eV": {"r²SCAN+rVV10": 0.83, "rev-vdW-DF2": 0.69, "optB88-vdW": 1.06, "HSE06-D3(BJ)": 0.88, "ωB97M-V": 0.79, "spread": "0.37 eV (45%)"}, "desorption_barrier_of_the_by_product_eV": {"r²SCAN+rVV10": 0.82, "rev-vdW-DF2": 0.72, "optB88-vdW": 0.97, "HSE06-D3(BJ)": 0.97, "ωB97M-V": 0.81, "spread": "0.25 eV (30%)"}, "vibrations": "calculated", "log10_prefactor_per_second_at_250_C": 10.7}, "log10_rate_of_the_fastest_reaction_per_site_per_second": {"r²SCAN+rVV10": [0.0, 1.2, 1.9], "rev-vdW-DF2": [0.7, 1.6, 2.2], "optB88-vdW": [-2.5, -0.1, 1.4], "HSE06-D3(BJ)": [-0.3, 1.5, 2.3], "ωB97M-V": [0.1, 1.2, 1.9], "spread": [3.2, 1.7, 0.9]}, "other_reactions": [{"equation": "Mo(CO)₅* + H₂ → Mo(CO)₄(H₂)* + CO", "doubts": ["Some of these results are doubtful; see the notes after them."], "r²SCAN+rVV10": {"top_eV": 1.08, "reaction_energy_with_the_by_product_in_the_gas_eV": 0.98}, "notes_on_the_results": {"doubts": ["Its saddle is DFT's version of a proposed path's top, and wasn't joined to the reactants and the product, so a higher one may lie on the way."]}}], "notes_on_the_results": {"doubts": ["D3's coefficients for Mo switch near these structures, by a step of about 0.08 eV for each such atom, so HSE06-D3(BJ)'s values are less sure."]}}}, "comparison": {"about": "These are calculated steps on ideal slabs, and no forecast of whether or where a film grows, even where the methods agree. A rule that we built on such steps called 22 of 50 published cases of selective deposition rightly (44%), where always saying “no selectivity” gets 25. What follows comes from the same states as the rates above. The precursor's uptake is how often an empty site gains it for at least a second. Where the bound molecule stays that long, every collision is assumed to count, less any that a calculated saddle before that state turns back. Otherwise it's the collisions times the chance of its likeliest reaction that leaves its central atom there. It has a range where a product can fall back or carry that atom off, or where the whole molecule, if it ignored its neighbours, would fill most sites but leaves within a second, as the further step that uses that state up takes a second or no time. Where r²SCAN+rVV10 has a by-product leave within that second, its calculated exit is the further step, and gives no range.", "log10_of_the_precursor's_uptake_on_Rh(111)_over_that_on_SiO₂": {"r²SCAN+rVV10": [9.9, 8.8, 8.1], "rev-vdW-DF2": [11.6, 10.3, 9.3], "optB88-vdW": [7.1, 6.6, 6.2], "spread": [4.5, 3.7, 3.1]}, "at_250_C": "By r²SCAN+rVV10, on Rh(111) the precursor binds by 3.6 eV and stays, and is assumed to be taken up at every collision, which is an upper limit, as any barrier on its way in is left out. On SiO₂ the precursor is taken up by reacting (Mo(CO)₆ → Mo(CO)₅* + CO), at about 10^-5 s⁻¹. Its calculated uptake is at least tenfold faster on Rh(111) by all 3 methods."}, "run_times": {"about": "Measured hours of all the calculations that this pair draws on, most of which other records share. A card is a GPU.", "programs": ["dft", "dft", "PET-MAD-S 1.6.0", "simple-dftd3 1.7"], "r²SCAN+rVV10": {"core_hours": 1652.0}, "rev-vdW-DF2": {"core_hours": 25.52}, "optB88-vdW": {"core_hours": 24.51}, "HSE06-D3(BJ)": {"core_hours": 7.72, "card_hours": 0.04}, "ωB97M-V": {"core_hours": 40.62, "card_hours": 0.08}, "searches, and other runs": {"core_hours": 111.15, "card_hours": 0.1}}}